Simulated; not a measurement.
{"fragment": "Al(N(CH3)2)Cl2", "formula": "AlC2H6NCl2", "face": "NiAl(100)", "about": "Part of a network of reactions for the thermal atomic layer deposition of NiAl on itself. The slab was cut from the crystal at rev-vdW-DF2's lattice (a = 2.881 Å), and is 8.6 Å thick, with its lowest 57% of atoms held and Al outermost. In rev-vdW-DF2 its surface energy is 26% above that of the lowest face that was tried, (110), at chemical potentials midway between those of the film's equilibria with its two neighbouring solids. In rev-vdW-DF2's tests of this slab with Cl, CO and an adatom, a finer k-mesh than the energies' moved an energy of adsorption by up to 0.02 eV (1.4%), a wider cell (where the site was the same) by 0.007 eV (0.4%), and more held layers by 0.03 eV (1.9%), where the percentages are of those energies' mean size.", "method": "Plane-wave PAW DFT. rev-vdW-DF2 made the structures and vibrations, from starts that learned potentials proposed, and r²SCAN+rVV10, optB88-vdW and RPBE are single points on those structures. optB88-vdW is close kin to rev-vdW-DF2, so their agreement shows little, and RPBE has no dispersion, so it binds large fragments too weakly. A star marks what is adsorbed. Each fragment is alone in its cell on a clean face, where a film that grows is crowded and rough. Energies are electronic, with no zero-point energy unless they say so. The slab is Al48Ni36, with its lowest 48 atoms held, in a cell of 1.00 nm² by 25 Å, with a dipole correction. Its k-mesh is 2×2 shifted for structures and 3×3 shifted for energies, which are extrapolated from a Gaussian smearing of 0.2 eV. Each energy had a search for lower electronic states. rev-vdW-DF2's also tested for a magnet, and the other methods have spin only where it found one. Free molecules and solids were relaxed in rev-vdW-DF2 too, in cells and meshes of their own, and each method has one cutoff for them and the slab. Atoms count as bonded within 1.22 times the sum of their covalent radii plus 0.1 Å, and hollows of different stacking aren't told apart. Wavenumbers are with the slab held still, so by the reduced mass the stretch of a bond to one of its atoms is too low, by up to about half where that atom is much the lighter.", "search": "The learned potential PET-MAD relaxed 112 starts, which were made by docking it at random sites. It then tried 96 changes to the lowest. Another learned potential relaxed 144 more starts. DFT relaxed 4 of the proposed structures.", "known_errors": ["Against 9 binding energies of H, O and small molecules on Ru, Rh and Ir, derived from measurements, the mean absolute error was 0.33 eV (29% of the mean size) in rev-vdW-DF2, 0.49 (43%) in r²SCAN+rVV10, 0.33 (29%) in optB88-vdW and 0.29 (25%) in RPBE. In rev-vdW-DF2, all of them were too strong. RPBE's error is mostly that of NH₃ and two alkanes, which it binds too weakly or not at all. In rev-vdW-DF2, 7 differences between them of over 0.2 eV (0.61 on average) were 25% off, and 100% had the right sign. So rev-vdW-DF2 missed our pass mark (0.2 eV and 25%, with differences under 50% off and 85% right in sign). Trends between faces are barely tested. No measured case had a halogen, a precursor or a large ligand, or was on Mo or a compound.", "In all 26 whole reactions that were checked against tabulated enthalpies (of metal halides, carbonyls and RuO₄), all four methods put the way from the gaseous precursor to the film too far uphill, by a mean 1.6 to 1.9 eV a molecule (47% to 57% of the mean size). Their spread doesn't show this error, and how it's shared among the steps is unknown.", "A random 75 early fragments were searched again, about three times as hard and from another seed. In rev-vdW-DF2 that found a state over 0.1 eV lower (3% of a mean formation energy) in 6 of them, by at most 0.8 eV. The larger ones among them had had about 50 to 65 starts on PET-MAD, where later ones have 112."], "first_starts_that_became_something_else_on_PET-MAD": {"Al(N(CH3)2)Cl* + Cl*": 14}, "adsorption_energy_eV": {"reaction": "Al(N(CH3)2)Cl2(g) → Al(N(CH3)2)Cl2*", "rev-vdW-DF2": -3.08, "r²SCAN+rVV10": -3.28, "optB88-vdW": -3.16, "RPBE": -1.86, "range": "1.42 eV, 50% of their mean size (0.20 eV without RPBE)", "signs": "agree"}, "formation_energy_eV": {"reaction": "Al(solid) + 2 CH4(g) + NH3(g) + 2 HCl(g) → Al(N(CH3)2)Cl2* + 3.5 H2(g)", "rev-vdW-DF2": -3.62, "r²SCAN+rVV10": -3.66, "optB88-vdW": -4.0, "RPBE": -1.84, "range": "2.16 eV, 66% of their mean size (0.38 eV without RPBE)", "signs": "agree"}, "desorption": {"about": "Whole, by detailed balance with an ideal gas, assuming that every collision sticks with no barrier, on 15 sites a nm². It may react sooner. The adsorbate's atoms vibrate harmonically on a rigid slab, with imaginary modes and those under 50 cm⁻¹ raised to that, which understates the entropy of what is loosely bound.", "°C": [200, 300, 400], "rev-vdW-DF2_zero_point_change_on_adsorbing_eV": 0.02, "free_energy_of_adsorption_at_10_Pa_eV": {"rev-vdW-DF2": [-1.65, -1.36, -1.08], "r²SCAN+rVV10": [-1.86, -1.57, -1.29], "optB88-vdW": [-1.74, -1.45, -1.17], "RPBE": [-0.44, -0.15, 0.14]}, "log10_rate_constant_per_s": {"rev-vdW-DF2": [-13.7, -8.2, -4.3], "r²SCAN+rVV10": [-15.9, -10.0, -5.9], "optB88-vdW": [-14.7, -9.0, -5.0], "RPBE": [-0.8, 2.5, 4.8], "range": [15.1, 12.5, 10.7], "range_without_RPBE": [2.2, 1.8, 1.6]}}, "in_rev-vdW-DF2": {"bonded": "Al to 2 Al; N to 1 Al; Cl to 1 Al", "bonds_to_the_slab_Å": {"Al1–Al(s)": [2.51, 3.11], "N6–Al(s)": [2.03], "Cl12–Al(s)": [2.35]}, "own_bonds_Å": {"Al1–N6": 2.0, "C2–N6": 1.49, "N6–C7": 1.49, "Al1–Cl11": 2.14, "Al1–Cl12": 2.38}, "bader_charge_e": -1.37, "bader_charges_e": {"Al1": 1.23, "C2": 0.26, "N6": -1.49, "C7": 0.28, "Cl11": -0.82, "Cl12": -0.88}, "work_function_eV": {"clean": 4.22, "with_it": 4.44}, "largest_move_of_a_slab_atom_Å": 0.2, "wavenumbers_cm-1": "50 61 70 86 122 141 179 195 205 212 242 262 286 312 332 466 481 517 868 998 1072 1077 1137 1190 1381 1408 1410 1430 1431 1445 2893 2896 2959 2960 2973 2990", "poses_and_their_eV_above_it_on_the_structures_mesh": [["Al to 2 Al; N to 1 Al; Cl to 1 Al", 0.0], ["Al to 2 Al; N to 1 Al; Cl to 1 Al", 0.19], ["Al to 4 Al and 1 Ni; N to 1 Al; Cl to 1 Al (×2)", 0.51]], "structure_Å": "Al1 0.00 0.00 2.39; C2 -0.02 2.79 2.87; H3 -1.05 2.70 2.49; H4 0.34 3.81 2.67; H5 -0.04 2.62 3.96; N6 0.87 1.79 2.20; C7 2.19 1.87 2.88; H8 2.89 1.14 2.44; H9 2.63 2.87 2.77; H10 2.08 1.64 3.95; Cl11 -0.71 -0.15 4.40; Cl12 1.74 -1.62 2.37; Al(s) -0.86 -0.36 0.05; Al(s) 0.89 2.01 0.19; Al(s) 1.65 -1.88 0.04"}, "run_times": ["a search for a fragment's poses with the learned potential PET-MAD (96 atoms): 432 s on 16 vCPUs (AMD EPYC).", "relaxations with a learned potential, and not DFT (96 atoms): 26 s on one shared H100.", "rev-vdW-DF2 relaxation of a slab, 5 runs (84 to 96 atoms): 53 to 174 s each on 16 vCPUs (AMD EPYC, Intel Xeon).", "rev-vdW-DF2 single point on a slab, with a search for lower electronic states, 3 runs (84 to 96 atoms): 25 to 516 s each on 16 vCPUs (AMD EPYC, Intel Xeon).", "r²SCAN+rVV10 single point on a slab, with a search for lower electronic states, 2 runs (84 to 96 atoms): 103 to 214 s each on 16 vCPUs (AMD EPYC, Intel Xeon).", "optB88-vdW single point on a slab, with a search for lower electronic states, 2 runs (84 to 96 atoms): 37 to 43 s each on 16 vCPUs (AMD EPYC).", "RPBE single point on a slab, with a search for lower electronic states, 2 runs (84 to 96 atoms): 23 to 58 s each on 16 vCPUs (AMD EPYC, Intel Xeon).", "rev-vdW-DF2 force constants of an adsorbate by finite differences in the DFT code, 2 runs (96 atoms): 471 to 913 s each on 16 vCPUs (AMD EPYC, Intel Xeon)."]}